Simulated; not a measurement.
{"formula": "Rh14IrCu", "space_group": "Amm2", "property": "orbital make-up of the electronic states", "method": {"name": "r²SCAN, with Löwdin's projections of the states", "program": "our DFT code", "known_error": "In our tests on 61 crystals, our DFT code and VASP agreed within 0.05 eV on a centre and 1 point on a share nine times in ten, but another choice of orbitals often changes a share by 10 to 60% of itself, and typically moves a centre by 0.1 eV, or by 0.3 for an early metal's d and 0.7 for a metal's p."}, "notes": ["Our DFT code projects the states on free atoms' orbitals, made orthogonal by Löwdin's method, and our own script averages over energy, so counts and shares are approximate.", "A shell's centre is the mean energy of the middle 80% of its filled states, over all its element's atoms, and its marks are the means around their 10% and 90% points. Its count includes its share of the bonds, so a formally empty shell has one too.", "Energies are from the Fermi level, and states are counted down to −12 eV. A shell may have gaps between its marks, so its centre is a mean and needn't be a level. Weight in a distant band can pull a mark far out, and the centre too.", "Densities of states are of both spins, and are converged to about 5%, except beside narrow peaks and in dips. Those at the Fermi level are averaged over about 0.1 eV, so beside a steep edge they take in its tail.", "The rest of the states lies in shells that aren't named, such as most elements' outer s, or in no orbital, as between the atoms. Most metals' empty p shells aren't projected on, so their neighbours' counts and shares take in part of that weight.", "These states are calculated without spin–orbit coupling, which would split Ir 5d."], "values": {"filled_shells": {"Rh 4d": {"electrons_per_atom": 8.1, "centre_eV": -3.12, "lower_mark_eV": -5.6, "upper_mark_eV": -0.6}, "Ir 5d": {"electrons_per_atom": 7.8, "centre_eV": -3.58, "lower_mark_eV": -5.9, "upper_mark_eV": -0.7}, "Cu 3d": {"electrons_per_atom": 9.7, "centre_eV": -2.66, "lower_mark_eV": -4.4, "upper_mark_eV": -1.1}}, "states_at_the_fermi_level_per_eV_per_atom": 1.41, "mean_states_per_eV_per_atom_in_ranges_from_the_fermi_level": {"−1.5 to 0 eV": 1.26, "−0.3 to 0 eV": 1.34, "0 to 0.3 eV": 1.45, "0 to 1.5 eV": 1.0}, "shares_at_the_fermi_level_percent": {"Rh 4d": 87, "Ir 5d": 6, "Cu 3d": 3, "the rest": 4}, "states_at_the_fermi_level_per_eV_per_atom_of_its_element": {"Rh 4d": 1.4, "Ir 5d": 1.34, "Cu 3d": 0.69}}, "structure": {"cell": {"a": 8.749, "b": 5.367, "c": 9.312}, "sites": [["Rh", "2a", 0, 0, 0.0005], ["Rh", "2a", 0, 0, 0.5], ["Rh", "4c", 0.2501, 0, 0.1664], ["Rh", "4c", 0.2524, 0, 0.6672], ["Rh", "4d", 0, 0.2499, 0.2501], ["Rh", "4e", 0.5, 0.2482, 0.5842], ["Rh", "8f", 0.2521, 0.2496, 0.9162], ["Ir", "2b", 0.5, 0, 0.8319], ["Cu", "2b", 0.5, 0, 0.333]], "relaxed_in": "r²SCAN", "starting_structure": "a calculated one from the Alexandria database"}, "ground_state": {"method": "r²SCAN", "program": "our DFT code", "energy_above_hull_meV_per_atom": 42, "magnetic_order": "none"}, "notes_on_the_results": {"notes": ["Within 1.5 eV of the Fermi level the density of states, per eV and atom and averaged over about 0.1 eV, is highest (1.62) at +0.55 eV. Within 1.5 eV of the Fermi level it is lowest (0.22) at +1.45 eV."]}, "run_times": {"this_property": ["Our DFT code, r²SCAN single point with density of states (16 atoms, 256 k-points, 1,568-point k-mesh for the density of states): 4.3 min on 16 vCPUs (Intel Xeon)."]}}